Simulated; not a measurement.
{"formula": "Ba2CeCrO6", "space_group": "I4/mmm", "property": "electric field gradients and quadrupole couplings", "method": {"name": "r²SCAN+U (U = 1 eV on Ce and 1 eV on Cr)", "program": "dft", "known_error": "In our tests on 74 crystals, none a known magnet or with a U, 83 quadrupole couplings lay typically 10% from the measured ones, but small ones can be far off, and in four salts with nearly degenerate d orbitals Fe's Mössbauer splittings were mostly 1.6 to 3 times too large."}, "notes": ["The gradients are for atoms at rest. Vzz is the tensor's principal value of largest size. A coupling is the size of eQVzz/h, for the isotope's tabulated quadrupole moment Q (Stone, IAEA, INDC(NDS)-0833, 2021). A site's number counts its element's sites in the structure's order.", "Spin–orbit coupling is left out, which can move the gradients at and beside Ce. In our tests it moved some heavy elements' by next to nothing, and Bi's in Bi₂Se₃ by over half.", "The gradients are those of the magnetic state, whose order, uneven filling of the orbitals or slight distortion can give a site a gradient or an asymmetry that the structure's symmetry forbids. Where it makes a site's atoms differ, the largest is given. An NQR line leaves out the hyperfine field of that order, which would split it.", "The remaining notes are on the crystal's structure and ground state.", "r²SCAN+U can choose the wrong magnetic order, or give one to a crystal that really has none.", "With a U, an order of the d orbitals can distort a crystal far more than it really does."], "caution": "The crystal's structure or ground state is in some doubt; see the notes after the results.", "values": {"sites": {"Ba": {"Vzz_1e21_V_per_m2": 2.0, "asymmetry": 0.39, "isotope": "137Ba", "quadrupole_coupling_size_MHz": 11.4, "highest_NQR_line_MHz": 5.84}, "Ce": {"Vzz_1e21_V_per_m2": null}, "Cr": {"Vzz_1e21_V_per_m2": -8.62, "asymmetry": 0.65, "isotope": "53Cr", "quadrupole_coupling_size_MHz": 31.3, "highest_NQR_line_MHz": 16.7}, "O1": {"Vzz_1e21_V_per_m2": -3.0, "asymmetry": 0.68, "Vzz_axis": "at right angles to c", "isotope": "17O", "quadrupole_coupling_size_MHz": 1.86, "highest_NQR_line_MHz": 0.518}, "O2": {"Vzz_1e21_V_per_m2": 3.17, "asymmetry": 0.46, "Vzz_axis": "at right angles to c (towards a neighbouring Cr)", "isotope": "17O", "quadrupole_coupling_size_MHz": 1.96, "highest_NQR_line_MHz": 0.566}}}, "structure": {"cell": {"a": 5.896, "c": 8.3}, "sites": [["Ba", "4d", 0, 0.5, 0.25], ["Ce", "2a", 0, 0, 0], ["Cr", "2b", 0, 0, 0.5], ["O", "4e", 0, 0, 0.271], ["O", "8h", 0.2659, 0.2659, 0]], "relaxed_in": "r²SCAN+U (U = 1 eV on Ce and 1 eV on Cr)", "starting_structure": "a calculated one from the Alexandria database"}, "ground_state": {"method": "r²SCAN+U", "program": "dft", "energy_above_hull_meV_per_atom": 43, "magnetic_order": "antiferromagnetic", "kind_of_order_is_decided_in_this_method": false}, "notes_on_the_results": {"notes": ["In 10²¹ V/m², Vzz comes out as +2.96 (asymmetry 0.48) at Ce. That isn't given as a value, since the f shell may be partly filled, and this calculation can't be relied on for which of its orbitals are filled.", "By Löwdin's projections, O1's p orbital along the axis of Vzz holds 1.69 electrons, and the two across it 1.60 each on average; O2's p orbital along the axis of Vzz holds 1.56 electrons, and the two across it 1.67 each on average. These counts move charge from anions to cations, so they compare only between sites with like neighbours, and to about 0.03 electron. In our tests an imbalance of under 0.2 electron followed the gradient poorly.", "The remaining notes are on the crystal's structure and ground state.", "The crystal's structure is within 0.1 Å of space group Fm-3m.", "The crystal's relaxation began in space group Fm-3m with 10 atoms in the primitive cell, and didn't keep that symmetry.", "The magnetic order is undecided, since the lowest states are too close to rank with confidence.", "The gap depends on the order: in r²SCAN+U and on the same k-points, another state, with a net moment of 2.0 μB per formula unit, has a gap that is 0.20 eV narrower.", "The electrons with a U may settle in several states, and this is the lowest that a search found in this cell.", "In our tests on oxides of tetravalent or pentavalent Cr, so narrow a gap in r²SCAN with a U was typically a quarter of HSE06's. So it may be several times too narrow, though the only one that we could set against measurement was too wide."]}, "run_times": {"this_property": ["r²SCAN+U single point with electric field gradients (20 atoms, 200 k-points, spin-polarised): 34 s on 16 vCPUs (AMD EPYC).", "r²SCAN+U single point (20 atoms, 200 k-points, spin-polarised): 70 s on 16 vCPUs (Intel Xeon).", "Together these used 28 vCPU-minutes."]}}